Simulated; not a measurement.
{"formula": "FrHPO3F", "space_group": "P-1", "property": "spin–orbit splittings at the band edges", "method": {"name": "r²SCAN with spin–orbit coupling", "program": "dft", "known_error": "In our tests on 11 semiconductors with no atom heavier than tellurium, r²SCAN's split-off energies were typically 5% under the measured ones (in Carrier and Wei, arXiv:cond-mat/0403409), while its gaps are usually too narrow, and its spin splittings have had only one test against measurement (Sakano et al., arXiv:1205.3005)."}, "notes": ["The bands, and so the gap, were made self-consistent with spin–orbit coupling, with no atom moved.", "The crystal has an inversion, which with time reversal keeps every level twofold, so no band's spins are split.", "The remaining notes are on the crystal's structure and ground state.", "Nearly all the compounds of Fr from which the hull is built are copies of like elements' compounds, so a missing competing phase is likelier than usual.", "The gap in r²SCAN is typically 20 to 30% too narrow, by our tests."], "structure": {"cell": {"a": 5.556, "b": 6.003, "c": 7.914, "alpha": 110.44, "beta": 101.52, "gamma": 91.11}, "sites": [["Fr", "2i", 0.0956, 0.3619, 0.2309], ["H", "2i", 0.4634, 0.8152, 0.5334], ["P", "2i", 0.3435, 0.1312, 0.7307], ["O", "2i", 0.1278, 0.1696, 0.8177], ["O", "2i", 0.3608, 0.8565, 0.6322], ["O", "2i", 0.3842, 0.2698, 0.6114], ["F", "2i", 0.4164, 0.7973, 0.1055]], "relaxed_in": "r²SCAN", "starting_structure": "a guess, made by putting other elements into another crystal's structure, with its cell estimated from like compounds, by learned potentials and a fit to DFT's volumes"}, "values": {"r²SCAN_gap_without_the_coupling_eV": 5.7, "r²SCAN_gap_with_the_coupling_eV": 5.69, "valence_top_at": "Γ", "conduction_bottom_at": "Γ", "valence_spin_splitting_meV": 0, "valence_spin_splitting_coefficient_α_eV_Å": 0, "conduction_spin_splitting_meV": 0, "conduction_spin_splitting_coefficient_α_eV_Å": 0}, "ground_state": {"method": "r²SCAN", "program": "dft", "energy_above_hull_meV_per_atom": 0, "magnetic_order": "none"}, "notes_on_the_results": {"notes": ["Without the coupling, neither edge is a threefold level that lies clear of the other bands, so no split-off energy is given."]}, "run_times": {"this_property": ["r²SCAN+SOC single point with band energies (14 atoms, 48 k-points, with a search for the band edges over many further k-points): 5.4 min on 16 vCPUs (Intel Xeon)."]}}